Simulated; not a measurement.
{"formula": "MnSO4", "space_group": "Cmcm", "property": "orbital make-up of the electronic states", "method": {"name": "r²SCAN+U (U = 1.7 eV on Mn), with Löwdin's projections of the states", "program": "our DFT code", "known_error": "In our tests on eleven compounds of Cr to Ni, VASP's U, which acts on other orbitals than our DFT code's, gave the d states 1 to 9 points more of the valence edge, in one made the lowest empty state another band's, and moved the d states' centre up by up to 0.4 eV and the anion's p down by up to 0.6 in the five where those were compared, while another choice of orbitals often changes a share by 10 to 60% of itself."}, "notes": ["Our DFT code projects the states on free atoms' orbitals, made orthogonal by Löwdin's method, and our own script averages over energy, so counts and shares are approximate.", "A shell's centre is the mean energy of the middle 80% of its filled states, over all its element's atoms, and its marks are the means around their 10% and 90% points. Its count includes its share of the bonds, so a formally empty shell has one too.", "What a shell has below the lowest energy that is counted, as in the 2s bands of N, O and F, is left out, so its count can be short.", "Energies are from the valence-band top, and states are counted down to −12 eV. A shell may have gaps between its marks, so its centre is a mean and needn't be a level. Weight in a distant band can pull a mark far out, and the centre too.", "The U lowers the filled states of the shell that it acts on and raises the empty ones, so these figures depend on its size.", "The shares of the highest filled and the lowest empty state are means over any states that are degenerate with them. Those within 0.3 eV can differ, since a flatter band nearby can outweigh that state.", "The rest of the states lies in shells that aren't named, such as most elements' outer s, or in no orbital, as between the atoms. At the lowest empty state it is so large that the named shells are a poor description. Most metals' empty p shells aren't projected on, so their neighbours' counts and shares take in part of that weight.", "The remaining notes are on the crystal's structure and ground state.", "In our tests on oxides of divalent Mn or Ni, the gap in r²SCAN with a U was mostly too narrow, by up to 1.8 eV.", "r²SCAN+U can choose the wrong magnetic order, or give one to a crystal that really has none."], "caution": "The crystal's structure or ground state is in some doubt; see the notes after the results.", "structure": {"cell": {"a": 5.287, "b": 8.078, "c": 6.827}, "sites": [["Mn", "4a", 0, 0, 0], ["S", "4c", 0, 0.3535, 0.25], ["O", "8f", 0, 0.2543, 0.0711], ["O", "8g", 0.2301, 0.4621, 0.25]], "relaxed_in": "r²SCAN+U (U = 1.7 eV on Mn)", "starting_structure": "a measured one from the Crystallography Open Database"}, "values": {"filled_shells": {"Mn 3d": {"electrons_per_atom": 5.1, "centre_eV": -2.04, "lower_mark_eV": -4.8, "upper_mark_eV": -0.3}, "S 3p": {"electrons_per_atom": 1.2, "centre_eV": -7.23, "lower_mark_eV": -7.9, "upper_mark_eV": -4.2}, "O 2p": {"electrons_per_atom": 5.0, "centre_eV": -4.01, "lower_mark_eV": -8.0, "upper_mark_eV": -1.3}}, "shares_within_0.3_eV_of_the_valence_band_top_percent": {"Mn 3d": 52, "O 2p": 43, "S 3p": 1, "the rest": 4}, "shares_within_0.3_eV_of_the_conduction_band_bottom_percent": {"Mn 3d": 85, "O 2p": 2, "S 3p": 1, "the rest": 12}, "shares_of_the_highest_filled_state_percent": {"Mn 3d": 52, "O 2p": 44, "the rest": 4}, "shares_of_the_lowest_empty_state_percent": {"Mn 3d": 3, "O 2p": 2, "S 3p": 2, "the rest": 92}}, "ground_state": {"method": "r²SCAN+U", "program": "our DFT code", "energy_above_hull_meV_per_atom": 0, "magnetic_order": "antiferromagnetic"}, "notes_on_the_results": {"notes": ["The remaining notes are on the crystal's structure and ground state.", "In rougher runs, whose k-points may differ, another magnetic order has nearly the lowest one's energy, and a gap in r²SCAN+U that is about 0.6 eV narrower."]}, "run_times": {"this_property": ["Our DFT code, r²SCAN+U single point with density of states (12 atoms, 144 k-points, 1,352-point k-mesh for the density of states, spin-polarised): 21 s on 16 vCPUs (AMD EPYC)."]}}